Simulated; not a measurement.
{"formula": "Ca2IrCuN", "space_group": "P4/mmm", "property": "Mössbauer parameters", "of": {"nucleus": "193Ir"}, "method": {"name": "r²SCAN", "program": "dft", "known_error": "These runs use's own PAW data, which differ from the ground state's."}, "notes": ["Spin–orbit coupling is left out, which can move the gradients at and beside Ir. In our tests it moved some heavy elements' by next to nothing, and Bi's in Bi₂Se₃ by over half."], "structure": {"cell": {"a": 4.977, "c": 3.754}, "sites": [["Ca", "2e", 0, 0.5, 0.5], ["Ir", "1a", 0, 0, 0], ["Cu", "1c", 0.5, 0.5, 0], ["N", "1b", 0, 0, 0.5]], "relaxed_in": "r²SCAN", "starting_structure": "a calculated one from the Alexandria database"}, "values": {"sites": {"Ir": {"isomer_shift_mm_per_s": 1.49, "quadrupole_splitting_mm_per_s": -8.36, "Vzz_1e21_V_per_m2": -54.2, "asymmetry": 0, "Vzz_axis": "along c (towards a neighbouring N)"}}}, "ground_state": {"method": "r²SCAN", "program": "dft", "energy_above_hull_meV_per_atom": 123, "magnetic_order": "none"}, "notes_on_the_results": {"notes": ["The parameters are for atoms at rest. Velocities are for the γ ray of 73 keV. The splitting has the sign of eQVzz, for the ground level's tabulated quadrupole moment Q of +751 mb (Stone, IAEA, INDC(NDS)-0833, 2021).", "By Löwdin's projections in the DFT code, Ir's d orbitals hold 7.81 electrons, and dxy + dx²−y² − (dxz + dyz)/2 − dz² is +0.89, with z along the axis of Vzz. These counts move charge from anions to cations, so they compare only between sites with like neighbours, and to about 0.03 electron. A positive imbalance makes Vzz more positive, but uneven p orbitals, which aren't counted, often outweigh it.", "The isomer shift is against Ir metal, from the density at the nucleus by a straight line that is fitted to the measured shifts of 7 sites. So few sites make the known error itself unsure, and five of them are complex ions, which we calculated in salts of our own choice."]}, "run_times": {"this_property": ["r²SCAN single point with electric field gradients (5 atoms, 4,312 k-points): 47 s on 4 vCPUs (Intel Xeon).", "r²SCAN single point with electric field gradients on a coarser k-mesh as a check (5 atoms, 1,944 k-points): 10 s on 4 vCPUs (Intel Xeon).", "r²SCAN single point (5 atoms, 882 k-points): 10 s on 4 vCPUs (AMD EPYC).", "Together these used 4.5 vCPU-minutes."]}}